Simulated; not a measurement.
{"formula": "Y3CuO6", "space_group": "P-1", "property": "point defect", "of": {"defect": "interstitial H"}, "method": {"name": "r²SCAN supercell at one k-point, searched from several starting structures in PBEsol, corrected for its size, and set against HSE06's band edges", "program": "VASP 6.6.1, with our DFT code for the band edges and the permittivity, and pydefect 0.10.1 for the correction", "known_error": "This sort of defect wasn't checked systematically, but donors' levels deeper than 0.1 eV were 0.4 eV from measured ones on average, and anion vacancies' 0.6 eV; formation energies were 0.5 eV off for Schottky and Frenkel pairs, nearly all in halides, and a like calculation of neutral oxygen vacancies was 0.8 eV off."}, "notes": ["Charges from +1 to −1 were calculated, in a supercell of 60 atoms whose images lie 9.9 Å apart. There, at one mean-value k-point, away from Γ, VASP relaxed ten defect structures with PBEsol, and then, with r²SCAN, the best at each charge that the defect held. A relaxation stops, often at its first step in the second functional, once it is predicted to gain under 4 meV more in the first or 8 meV in the second, and that gain is counted. One that runs out of steps may have up to 50 meV left. The size correction (after Kumagai and Oba) uses a static permittivity of 12 to 21 by axis.", "Only its likeliest places were calculated, so a lower one may have been missed. Only the nearest neighbours are listed, so longer bonds may be left out.", "The remaining notes are on the crystal's structure and ground state.", "In our tests on oxides and fluorides of Cu or Ag that is beyond divalent, the gap in r²SCAN was typically 45 to 65% narrower than HSE06's, which may itself be too wide."], "caution": "Some of these results are doubtful; see the notes after them.", "structure": {"cell": {"a": 3.579, "b": 5.394, "c": 6.826, "alpha": 91.11, "beta": 102.29, "gamma": 91.53}, "sites": [["Y", "1a", 0, 0, 0], ["Y", "2i", 0.3908, 0.468, 0.73], ["Cu", "1b", 0, 0, 0.5], ["O", "2i", 0.1236, 0.8049, 0.302], ["O", "2i", 0.1499, 0.2904, 0.388], ["O", "2i", 0.4798, 0.7428, 0.9788]], "relaxed_in": "r²SCAN", "starting_structure": "a calculated one from the Open Quantum Materials Database"}, "values": {"host_band_gap_eV": 2.26, "stable_charges": [1, 0], "transition_levels": [{"charges": "+1/0", "above_valence_band_eV": 1.45, "below_conduction_band_eV": 0.81}], "formation_energy_with_fermi_level_at_valence_band_top_eV": {"+1": -0.67, "0": 0.78}, "formation_energy_with_fermi_level_in_mid_gap_eV": 0.45, "growth_for_these_energies": {"chemical_potentials_from_elements_at_0_K_eV": {"H": -1.77}, "in_equilibrium_with": ["the phases into which the crystal would decompose, in its place", "solid Y₂O₃ from the Materials Project", "solid Y₂O₂(O₂) (structure by analogy)", "solid YO(OH) from the Materials Project"]}, "unpaired_electrons": {"+1": 0, "0": 1}, "capture_of_a_carrier": {"charge_before": 0, "captures": "hole", "zero_phonon_line_eV": 1.45, "relaxation_energy_eV": 0.75, "mean_phonon_energy_meV": 54, "huang_rhys_factor": 13.9, "classical_barrier_to_nonradiative_capture_eV": 0.17, "emission_peak_if_radiative_eV": 0.7, "emission_width_at_300_K_eV": 0.54}}, "ground_state": {"method": "r²SCAN", "program": "our DFT code", "energy_above_hull_meV_per_atom": 20, "magnetic_order": "none"}, "notes_on_the_results": {"notes": ["Aligned by the mean electrostatic potential, HSE06's valence-band top lies 0.73 eV below r²SCAN's, and its conduction-band bottom 0.46 eV above r²SCAN's, whose gap is 1.07 eV with the supercell's settings. Unless it is said below, a deep level stays put while those edges move, so its depth changes by that edge's shift.", "At a charge of +1, it has 1 O at 0.98 Å. At a charge of 0, with one unpaired electron and 60% of the atoms' spin on one Cu, it has 1 O at 0.98 Å.", "By these energies the crystal can't form from O₂ at 1000 K and 1 bar (−1.10 eV for O), so, of the growths that its competing phases allow, the one that needs the least of that gas is taken, whether or not it is the best. These energies put the crystal 20 meV per atom above its competing phases of other formulas, which is within the functional's error, so it is taken as level with them, which narrows the chemical potentials' range or fixes them. From H₂ gas at 1000 K and 1 bar, whatever else that would form, H⁺ costs −1.74 eV with the Fermi level at the valence-band top.", "At a charge of 0 the defect can capture a hole from the valence-band top, which frees 1.45 eV. The atoms then move, by 1.8 amu^½ Å in mass-weighted distance, and give 0.75 eV to phonons, so the emission peaks at 0.70 eV. Of that relaxation, 0.24 eV is the correction for the cell's size, mostly for the ions' polarisation beyond it. The motion and its forces are only those within the cell. By the forces that set off that motion, the phonons' mean energy is 54 meV, and so the Huang–Rhys factor is 14. That makes the band 0.47 eV wide at half its height in the cold, and 0.54 eV at 300 K. The two states' parabolas cross 0.17 eV up, which is the classical barrier to capture without light. Any error in HSE06's gap passes into these energies. Stiff modes rule the phonons' mean energy, so the Huang–Rhys factor is a lower bound. The hole is taken from its band's edge, though by this method it first traps itself in this crystal, by at least 0.58 eV, which would lower the zero-phonon line by as much. In our tests in GaN, this method's emission peaks were 0.15 to 0.9 eV too low.", "These numbers aren't settled, and are only for information. With the Fermi level at the valence-band top, the formation energy came out at 5.81 eV at a charge of −1.", "Steam and hydrogen's other gaseous compounds are counted only as solids at 0 K, so in a crystal that hydrogen reduces easily the true formation energy is higher. With the Fermi level less than 0.67 eV above the valence-band top its energy is below zero, so it would form until it had pushed the Fermi level back."]}, "run_times": {"this_property": ["Our DFT code, r²SCAN single point (10 atoms, 84 k-points): 9 s on 4 vCPUs (AMD EPYC).", "Our DFT code, HSE06 single point with band energies (10 atoms, 128 k-points, bands at 1 k-point): 2.6 min on 16 vCPUs (AMD EPYC).", "Our DFT code, r²SCAN single point with band energies (10 atoms, 144 k-points, bands at 4 k-points): 10 s on 4 vCPUs (AMD EPYC).", "Our DFT code, r²SCAN DFPT Γ-point phonons, permittivity and Born charges with their ground state (10 atoms, 192 k-points, further k-points of its own for the field's response): 38 s on 16 vCPUs (Intel Xeon).", "pydefect, finite-size charge corrections, 12 runs: 2 to 3 s each on 4 vCPUs, summing to 28 s.", "Its runs, timed or not, include those on the perfect crystal, and any on an element, but not those behind its hull of competing phases."]}}